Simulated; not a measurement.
{"formula": "Y2RhSn", "space_group": "P4/mmm", "property": "optical response and colour of a metal", "method": {"name": "r²SCAN", "program": "dft", "known_error": "In our tests on 21 metals, its reflectance near 633 nm missed the measured one by 4 percentage points in the median, but by 19 to 28 in copper, TiN and AuAl₂, and in an earlier test by 38 in VN."}, "notes": ["The spectrum is that of independent particles, without local fields or spin–orbit coupling. The free electrons' damping isn't calculated, but taken as 0.1 eV. The transitions between bands are smeared by 0.1 eV, and their lifetimes, which would smooth peaks and dips, are left out.", "A reflectance is a flat surface's at normal incidence, and the colour is that of its mirror reflection in daylight. They and ε are means over polarisations. The film is free-standing and has that mean ε, and the sunlight is AM1.5G. The sphere is far smaller than the wavelength, and a value for a range is a mean over photon energy.", "The lowest plasmon is taken as the first energy at which ε₁ rises through zero with an ε₂ under 2, or under 5 if that zero is sharp. The strongest peak of energy loss can lie far higher. Over 8 eV ε₁ often grazes zero, so the plasmon can be many eV wide, and another zero could have counted. Its energy hasn't been tested against measurement."], "values": {"unscreened_plasma_energy_of_free_electrons_eV": 4.62, "least_unscreened_plasma_energy_over_polarisations_eV": 4.11, "polarisation_of_plasmon_and_onset": "across c", "lowest_plasmon_eV": 12.49, "interband_onset_eV": null, "reflectance_percent": {"450 nm": 48, "550 nm": 53, "633 nm": 55, "650 nm": 54}, "permittivity_at_633_nm": {"ε1": -0.14, "ε2": 22}, "interband_ε2": {"0.5 eV": 18, "0.75 eV": 22, "1 eV": 31, "1.25 eV": 30, "1.5 eV": 28, "2 eV": 21, "3 eV": 15, "5 eV": 8.9}, "plasmonic_quality_−ε1/ε2_at_633_nm": 0.01, "colour_CIELAB": {"L*": 78, "a*": 0, "b*": 5, "C*": 5}, "sunlight_absorbed_by_an_opaque_piece_percent": 43, "daylight_through_a_10_nm_film_percent": 25, "width_of_hyperbolic_range_eV": 0.0, "absorption_of_a_small_sphere_in_water_um2_per_um3": {"400 to 700 nm": 16, "700 to 1350 nm": 5.1}, "mean_interband_ε2_from_800_to_2500_nm": 26}, "structure": {"cell": {"a": 3.441, "c": 7.878}, "sites": [["Y", "2g", 0, 0, 0.2153], ["Rh", "1c", 0.5, 0.5, 0], ["Sn", "1d", 0.5, 0.5, 0.5]], "relaxed_in": "r²SCAN", "starting_structure": "a calculated one from the Alexandria database"}, "ground_state": {"method": "r²SCAN", "program": "dft", "energy_above_hull_meV_per_atom": 107, "magnetic_order": "none"}, "notes_on_the_results": {"notes": ["The free electrons' plasma energy is 4.62 eV (4.9 across c and 4.1 along c). The plasmon is given for light polarised across c, where the crystal conducts best. That polarisation's ε₁ first rises through zero at 0.90 eV, but with an ε₂ of 31 that is too damped to count as a plasmon. The lowest zero that is sharp, or has little loss, is the plasmon at 12.49 eV.", "Up to 8 eV, the mean ε₂ of the transitions between bands has a local peak of 30 at 1.1 eV. For light polarised across c, the ε₂ of the transitions between bands is already over 1 at 0.3 eV, the lowest energy that is looked at, so no onset is given. A clear window, in which it stays under 1 just above the plasmon, is looked for only where the plasmon lies under 5 eV.", "At 633 nm, by axis, ε is 0.25 + 22i across c and −0.94 + 20i along c.", "The absorption of a small sphere of it in water has no strong, clear peak between 0.5 and 5 eV, but rises to 61 μm² per μm³ by 5 eV. The sphere's plasmon needs ε₁ near −3.5 and a small ε₂.", "From 2.94 eV to 4.06 eV, ε₁ is negative for one polarisation and positive for another, and that is the widest of several such stretches. But to count as hyperbolic it has to be larger in size than ε₂ in both, and no such range is 0.05 eV wide. Within that stretch it comes nearest at 3.61 eV, where ε is −3.6 + 12i across c and 3.0 + 10i along c."]}, "run_times": {"this_property": ["r²SCAN single point with independent-particle optics (4 atoms, 648 k-points, 324-point k-mesh for the optics, 70 bands, k·p interpolation between the k-points): 38 s on 4 vCPUs (Intel Xeon)."]}}